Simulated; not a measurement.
{"material": "amorphous SiO₂/largely crystalline HfO₂ with an oxide layer of 75% Ga and 25% Eu", "family": "dipole layers between amorphous silica and largely crystalline hafnia", "design": {"dopant": "Eu", "codopant": "Ga", "share": 75}, "added_cations_1e14_per_cm2": {"Eu": 1.81, "Ga": 5.44}, "method": "Learned potentials made this structure. NEP89 quenched the two films, and PET-MAD relaxed them, and then, with every mass set to 25 u, melted the middle of the stack at 5000 K, held it at 3200 K for 4.5 ps, cooled it to 1400 K in 9 ps and then to 100 K, and relaxed it. r²SCAN in VASP at 420 eV (PAW, Γ point, dipole correction) then relaxed it for up to 12 steps, towards 0.12 eV/Å. Atoms tagged 0 stayed where the potentials put them, and those tagged 2 moved as one body. A threshold shift is the vacuum step of a blank, which is the same stack with a layer of HfO₂, less this stack's. The learned potential is poor for open 4f shells, so it melted Y in place of Eu, and only the DFT relaxation tells the two apart. There Eu is trivalent, with its 4f electrons held in the core, so their levels are left out of the gap. Our DFT code has no PAW file of Eu, Gd or Yb with 4f in the core, so VASP calculated these cells. The undoped ones are our DFT code's.", "check_against_measurements": "This method missed its check: for six elements, differences between mean shifts were 0.32 V off, where 0.25 was allowed and predicting no change gives 0.44. That supports a large change's direction, and not its size. The other quantities are unchecked. No measured shift was compared for Eu. No measured shift was compared for Ga.", "limits": "There is no silicon channel, gate metal or fixed charge, and the layer was put at the interface by hand. The potentials have no explicit long-range electrostatics. PET-MAD's energies favour large dipoles more than r²SCAN's do, so it probably exaggerates differences between layers. The slab's free faces can set its gap. The melt's height is fixed by an assumed volume for each oxide, which the added thickness mostly repeats.", "note": "This is one small glass. Its step scatters from glass to glass by 0.6 to 1.2 V, depending on the layer, so only the mean of many is a prediction. A state's shares are of its weight inside VASP's PAW spheres, and another division would give other shares.", "zero_of_the_shifts": "The blank only adds HfO₂ to HfO₂, which should shift nothing, yet its vacuum step lies 0.26 ± 0.05 V from that of the stack with no layer, for an unknown cause. So the zero of these shifts is unsure by about that much, and those from the blank were mostly more negative than the measured ones. This layer's mean shift is negative from the blank and positive from the stack with no layer, so the calculation doesn't show which way it moves a threshold.", "threshold_shift_of_all_cells_V": {"mean": -0.096, "standard_error": 0.076, "cells": 128, "mean_from_the_stack_with_no_layer": 0.169}, "r2SCAN": {"vacuum_step_hafnia_less_silica_eV": -0.677, "slab_gap_eV": 3.236, "highest_filled_state_shares": {"O": 0.94, "Si": 0.0, "Hf": 0.0, "Ga": 0.0, "Eu": 0.05}, "lowest_empty_state_shares": {"O": 0.55, "Si": 0.44, "Hf": 0.0, "Ga": 0.01, "Eu": 0.0}, "threshold_shift_V": -0.119, "largest_force_left_eV_per_angstrom": 0.081, "dopants": {"Eu": {"effective_coordination_number": 6.04, "oxygen_bond_angstrom": 2.348, "share_of_its_oxygens_on_Si": 0.38, "share_of_its_oxygens_on_Hf": 0.69}, "Ga": {"effective_coordination_number": 4.29, "oxygen_bond_angstrom": 1.89, "share_of_its_oxygens_on_Si": 0.42, "share_of_its_oxygens_on_Hf": 0.71}}, "Si_O_Si_bridges": 40, "oxygens_on_one_Si": 15, "O_O_bonds": 0}, "structure_from_the_learned_potentials": {"cell_angstrom": [10.5, 10.5, 29.0], "elements": "O Si O O Si O O O Si O O O Si Si O O Si O O Si Si Si O O O O O O O Si Si O O Si O Si Si O Si O O O O O O O Si O O Si O Si O Si O Si O O O Si O O O Si O O Si Si O O O O O O Hf O O Hf O Hf O Hf O O Hf O O O O O O Hf O O Hf Hf O O Hf O Hf O O O O O O Hf Hf Hf O Hf O Hf Hf O Hf O O O O Hf O O O Hf Hf O O Hf O O O Hf O O Hf O O O Hf O O O O Ga O O Eu O O O Ga O Eu Ga O Ga O Ga O O Ga O", "tags": "11101001111001111000000001101101110011010000100011111010011010010000101122212222121121212211212111112211211111222112112211221221122212111222122111111111111111111111", "positions_angstrom": [[0.32, 8.676, 12.248], [8.261, 5.68, 13.334], [6.059, 6.242, 9.269], [5.727, 4.44, 7.52], [5.641, 8.337, 11.294], [9.86, 3.636, 6.121], [4.069, 10.345, 7.859], [9.456, 5.923, 12.248], [0.323, 2.013, 12.036], [6.829, 3.786, 9.806], [5.293, 7.291, 12.414], [3.89, 1.062, 5.517], [5.192, 7.603, 6.305], [5.575, 4.583, 13.18], [0.706, 5.171, 10.321], [3.231, 5.78, 9.356], [1.657, 6.228, 9.56], [2.062, 2.992, 5.869], [9.553, 6.292, 6.279], [6.739, 4.906, 8.678], [4.602, 10.347, 6.314], [10.162, 10.208, 6.747], [0.714, 2.523, 8.057], [4.682, 3.587, 5.433], [3.867, 2.398, 7.775], [7.551, 9.164, 16.015], [2.713, 9.68, 11.639], [0.279, 1.008, 5.949], [8.724, 2.009, 9.276], [8.085, 8.307, 9.391], [3.622, 2.554, 6.156], [1.796, 7.498, 10.56], [6.001, 3.276, 14.061], [7.428, 8.541, 14.492], [6.201, 0.14, 6.482], [4.479, 6.776, 9.148], [1.872, 8.349, 11.985], [0.603, 1.507, 10.493], [4.22, 1.172, 8.801], [3.639, 1.082, 10.297], [7.399, 4.626, 5.545], [4.439, 8.884, 5.607], [8.222, 4.952, 7.992], [5.248, 6.187, 5.51], [5.894, 1.432, 9.094], [1.017, 6.368, 7.986], [5.783, 4.693, 5.928], [9.318, 7.638, 8.614], [1.439, 5.113, 12.893], [0.201, 4.948, 11.877], [5.403, 9.907, 11.59], [3.951, 0.208, 11.674], [9.756, 1.03, 12.75], [8.778, 4.847, 6.445], [4.246, 4.3, 12.312], [7.301, 9.563, 6.984], [8.658, 9.953, 6.205], [1.716, 2.253, 12.903], [2.584, 7.775, 13.38], [10.303, 7.266, 7.37], [6.942, 5.154, 12.52], [10.142, 0.188, 8.301], [4.367, 7.405, 7.675], [7.154, 2.174, 9.914], [7.586, 9.566, 8.587], [0.325, 8.695, 6.716], [10.347, 1.604, 9.068], [0.586, 2.57, 6.441], [10.086, 3.448, 11.915], [6.732, 8.081, 6.582], [7.314, 8.108, 10.742], [4.611, 8.074, 10.072], [8.753, 9.423, 21.553], [5.254, 6.701, 21.752], [1.754, 8.175, 23.138], [3.495, 7.243, 15.819], [3.496, 1.779, 23.562], [0.0, 0.338, 22.032], [5.247, 4.171, 21.556], [0.0, 5.587, 22.039], [6.884, 2.906, 19.474], [5.256, 8.174, 23.143], [2.29, 4.768, 17.717], [5.75, 8.531, 14.561], [7.002, 0.337, 22.039], [3.518, 5.234, 19.857], [6.999, 1.776, 23.567], [5.566, 0.169, 17.893], [0.004, 9.47, 23.505], [1.752, 6.7, 21.75], [8.945, 2.737, 18.064], [8.641, 4.214, 19.348], [1.75, 1.451, 21.746], [6.967, 10.252, 20.004], [8.748, 2.923, 23.143], [9.388, 10.374, 16.236], [3.371, 0.214, 19.763], [8.008, 9.736, 13.524], [9.196, 3.673, 16.133], [4.968, 2.881, 17.785], [1.748, 2.922, 23.139], [7.007, 9.47, 23.515], [3.276, 3.284, 15.031], [1.128, 0.044, 14.458], [3.503, 7.03, 23.562], [3.52, 9.986, 15.545], [0.101, 5.3, 19.804], [5.036, 9.634, 19.483], [6.95, 1.876, 17.732], [5.348, 4.318, 19.251], [0.0, 1.776, 23.563], [3.501, 5.587, 22.037], [8.752, 6.701, 21.751], [2.711, 1.139, 14.665], [1.662, 0.78, 18.681], [8.75, 1.454, 21.75], [3.373, 6.576, 17.657], [0.029, 0.248, 19.898], [3.506, 9.473, 23.514], [0.005, 7.028, 23.566], [1.395, 2.66, 19.021], [8.884, 9.685, 19.466], [5.259, 9.421, 21.557], [5.252, 1.45, 21.753], [2.441, 1.513, 16.825], [8.754, 8.174, 23.14], [7.001, 5.586, 22.04], [9.978, 8.81, 15.071], [9.245, 5.248, 17.609], [3.501, 0.337, 22.036], [6.991, 4.219, 23.517], [1.758, 9.422, 21.552], [7.928, 7.087, 14.073], [5.248, 2.925, 23.142], [7.156, 1.784, 11.458], [0.568, 10.162, 17.315], [5.454, 9.967, 16.038], [8.742, 4.173, 21.559], [7.005, 7.027, 23.567], [1.748, 4.172, 21.556], [5.225, 3.888, 15.952], [10.493, 4.219, 23.513], [3.496, 4.222, 23.514], [7.079, 3.547, 16.544], [5.072, 5.524, 14.484], [1.803, 4.344, 19.574], [0.558, 3.469, 15.74], [6.105, 1.177, 15.548], [1.661, 8.605, 15.588], [1.396, 7.279, 17.556], [8.292, 0.247, 17.872], [8.683, 4.6, 14.446], [10.35, 6.596, 18.275], [7.013, 5.394, 19.8], [7.457, 1.545, 13.522], [2.03, 3.292, 16.708], [9.275, 7.932, 18.835], [2.709, 3.864, 13.207], [4.393, 8.039, 18.596], [4.35, 7.269, 14.059], [8.869, 1.634, 15.456], [4.009, 0.967, 13.095], [10.056, 9.799, 13.409], [5.043, 5.375, 17.447]]}, "structure_after_r2SCAN": {"cell_angstrom": [10.5, 10.5, 29.0], "elements": "O Si O O Si O O O Si O O O Si Si O O Si O O Si Si Si O O O O O O O Si Si O O Si O Si Si O Si O O O O O O O Si O O Si O Si O Si O Si O O O Si O O O Si O O Si Si O O O O O O Hf O O Hf O Hf O Hf O O Hf O O O O O O Hf O O Hf Hf O O Hf O Hf O O O O O O Hf Hf Hf O Hf O Hf Hf O Hf O O O O Hf O O O Hf Hf O O Hf O O O Hf O O Hf O O O Hf O O O O Ga O O Eu O O O Ga O Eu Ga O Ga O Ga O O Ga O", "tags": "11101001111001111000000001101101110011010000100011111010011010010000101122212222121121212211212111112211211111222112112211221221122212111222122111111111111111111111", "positions_angstrom": [[0.266, 8.673, 12.05], [8.184, 5.599, 13.169], [6.05, 6.231, 9.277], [5.727, 4.44, 7.52], [5.628, 8.338, 11.248], [9.86, 3.636, 6.121], [4.069, 10.345, 7.859], [9.389, 5.88, 12.098], [0.261, 1.973, 11.988], [6.818, 3.763, 9.78], [5.237, 7.229, 12.292], [3.89, 1.062, 5.517], [5.192, 7.603, 6.305], [5.488, 4.53, 13.007], [0.729, 5.13, 10.272], [3.253, 5.749, 9.34], [1.676, 6.19, 9.518], [2.062, 2.992, 5.869], [9.553, 6.292, 6.279], [6.739, 4.906, 8.678], [4.602, 10.347, 6.314], [10.162, 10.208, 6.747], [0.714, 2.523, 8.057], [4.682, 3.587, 5.433], [3.867, 2.398, 7.775], [7.49, 9.128, 15.856], [2.685, 9.681, 11.586], [0.279, 1.008, 5.949], [8.73, 2.029, 9.214], [8.104, 8.319, 9.402], [3.622, 2.554, 6.156], [1.806, 7.493, 10.461], [5.901, 3.224, 13.887], [7.381, 8.449, 14.358], [6.201, 0.14, 6.482], [4.479, 6.776, 9.148], [1.831, 8.342, 11.869], [0.607, 1.452, 10.47], [4.22, 1.172, 8.801], [3.65, 1.099, 10.292], [7.399, 4.626, 5.545], [4.439, 8.884, 5.607], [8.222, 4.952, 7.992], [5.248, 6.187, 5.51], [5.896, 1.421, 9.019], [1.017, 6.368, 7.986], [5.783, 4.693, 5.928], [9.318, 7.638, 8.614], [1.359, 5.059, 12.853], [0.155, 4.905, 11.797], [5.374, 9.896, 11.599], [3.927, 0.201, 11.648], [9.679, 0.984, 12.652], [8.778, 4.847, 6.445], [4.148, 4.247, 12.154], [7.301, 9.563, 6.984], [8.658, 9.953, 6.205], [1.645, 2.198, 12.85], [2.514, 7.722, 13.246], [10.303, 7.266, 7.37], [6.86, 5.099, 12.351], [10.142, 0.188, 8.301], [4.367, 7.405, 7.675], [7.154, 2.157, 9.825], [7.586, 9.566, 8.587], [0.325, 8.695, 6.716], [10.347, 1.604, 9.068], [0.586, 2.57, 6.441], [10.038, 3.406, 11.809], [6.732, 8.081, 6.582], [7.294, 8.131, 10.732], [4.612, 8.118, 10.01], [8.68, 9.307, 21.308], [5.18, 6.584, 21.507], [1.681, 8.058, 22.893], [3.461, 7.134, 15.675], [3.422, 1.662, 23.316], [-0.073, 0.222, 21.786], [5.174, 4.054, 21.31], [-0.073, 5.47, 21.793], [6.839, 2.829, 19.231], [5.182, 8.057, 22.897], [2.227, 4.699, 17.513], [5.7, 8.449, 14.429], [6.928, 0.22, 21.794], [3.462, 5.156, 19.637], [6.926, 1.66, 23.322], [5.526, 0.11, 17.704], [-0.07, 9.353, 23.26], [1.678, 6.583, 21.505], [8.896, 2.676, 17.852], [8.559, 4.14, 19.121], [1.677, 1.334, 21.501], [6.902, 10.157, 19.78], [8.674, 2.806, 22.898], [9.348, 10.292, 16.062], [3.301, 0.124, 19.543], [7.953, 9.619, 13.354], [9.141, 3.608, 15.948], [4.909, 2.798, 17.569], [1.675, 2.806, 22.894], [6.934, 9.353, 23.27], [3.223, 3.211, 14.918], [1.006, -0.008, 14.344], [3.43, 6.914, 23.316], [3.461, 9.91, 15.357], [0.021, 5.21, 19.587], [4.978, 9.565, 19.263], [6.918, 1.786, 17.491], [5.291, 4.204, 19.045], [-0.073, 1.659, 23.318], [3.428, 5.471, 21.792], [8.679, 6.584, 21.506], [2.596, 1.068, 14.564], [1.58, 0.674, 18.509], [8.677, 1.337, 21.504], [3.34, 6.482, 17.5], [-0.05, 0.153, 19.681], [3.432, 9.356, 23.268], [-0.068, 6.911, 23.321], [1.325, 2.566, 18.781], [8.804, 9.594, 19.246], [5.186, 9.304, 21.312], [5.178, 1.333, 21.508], [2.36, 1.393, 16.658], [8.681, 8.057, 22.894], [6.927, 5.469, 21.795], [9.877, 8.707, 14.901], [9.187, 5.175, 17.383], [3.427, 0.22, 21.791], [6.918, 4.102, 23.271], [1.684, 9.305, 21.307], [7.851, 6.973, 13.966], [5.174, 2.808, 22.896], [7.14, 1.704, 11.338], [0.511, 10.052, 17.146], [5.379, 9.888, 15.875], [8.669, 4.056, 21.313], [6.932, 6.91, 23.322], [1.675, 4.055, 21.311], [5.168, 3.826, 15.781], [10.42, 4.102, 23.267], [3.423, 4.105, 23.268], [7.03, 3.468, 16.327], [4.995, 5.452, 14.322], [1.734, 4.255, 19.347], [0.499, 3.373, 15.56], [6.03, 1.104, 15.41], [1.588, 8.494, 15.456], [1.376, 7.196, 17.447], [8.266, 0.196, 17.686], [8.619, 4.476, 14.233], [10.293, 6.516, 18.09], [6.931, 5.303, 19.577], [7.368, 1.487, 13.428], [1.955, 3.186, 16.567], [9.196, 7.86, 18.587], [2.648, 3.81, 13.129], [4.361, 7.989, 18.354], [4.285, 7.201, 13.924], [8.805, 1.559, 15.348], [3.967, 0.976, 13.053], [9.964, 9.727, 13.259], [4.991, 5.286, 17.277]]}, "run_times": ["melt and quench of 2 cells with the learned potential PET-MAD, 64 runs (164 atoms): 3,142 to 5,667 s each on 4 vCPUs (AMD EPYC).", "r²SCAN relaxation in VASP, 128 runs (164 atoms): 1,102 to 7,473 s each on 16 vCPUs (AMD EPYC, Intel Xeon).", "HSE06 single point in VASP, 4 runs (164 atoms): 1,458 to 1,995 s each on 16 vCPUs (AMD EPYC, Intel Xeon)."]}